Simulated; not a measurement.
{"formula": "Sc0.5In0.5NbO4", "space_group": "P2/c", "property": "random alloy", "of": {"alloy": "Sc1-xInxNbO4", "x": 0.5}, "method": {"name": "r²SCAN on a special quasirandom cell of 120 atoms, at 0 K and without the entropy of mixing; the gap is HSE06's without spin–orbit coupling, self-consistent on one k-point, plus what a dense mesh adds in the end members, and with degenerate band edges averaged", "program": "The DFT code, and icet 4.0 for the arrangement", "known_error": "In our tests on 35 oxides of early transition metals to which it gave over 4 eV, HSE06's gap was always wider than the measured one, mostly an edge of absorption, by 1.0 eV on average; in 15 alloys, mostly of tetrahedral semiconductors, its bowing was 0.2 eV off on average."}, "notes": ["A point with no name holds a band edge of an end member, and in the alloy may lie on a valley's slope.", "In our tests two codes' mixing energies differed by up to 1.3 meV per atom, which here would be 0.03 eV in the interaction parameter.", "The distances are means over each shared site's 6 nearest atoms.", "Our list of phases has no other structure of this formula, so none was compared.", "Coordinates of k are in the reciprocal axes of the conventional cell."], "values": {"band_gap_eV": 4.99, "band_gap_with_spin_orbit_eV": 4.99, "gap_type": "indirect", "valence_top_at": "near k = (0.31, 0, −0.26)", "conduction_bottom_at": "zone-boundary point k = (0, 0.5, 0)", "least_direct_gap_eV": 5.2, "gaps_to_the_conduction_edge_at_other_points_eV": {"near k = (0.04, 0.5, −0.13)": 5.05, "near k = (0.16, 0, 0.49)": 5.09, "near k = (0.07, 0, −0.35)": 5.11, "near k = (0.23, 0, −0.4)": 5.17, "Γ": 5.22, "near k = (0, 0.5, 0.33)": 5.22, "near k = (0.44, 0, 0.47)": 5.31, "near k = (0.49, 0.5, 0.25)": 5.4, "near k = (0.37, 0, 0.05)": 5.44, "near k = (0.49, 0.31, 0.03)": 5.45, "zone-boundary point k = (0.5, 0, 0)": 5.49}, "bowing_at_this_x_eV": 0.9, "end_members_gaps_in_this_structure_eV": {"ScNbO4": 5.13, "InNbO4": 4.81}, "mixing_energy_meV_per_atom": 2.3, "interaction_parameter_eV_per_shared_site": 0.054, "formation_energy_eV_per_atom": -2.933, "density_g_per_cm3": 5.52, "volume_Å3_per_atom": 11.87, "volume_above_vegards_law_percent": 0.0, "mean_nearest_neighbour_distances_Å": {"Sc–O": 2.13, "In–O": 2.17}}, "structure": {"cell": {"a": 4.842, "b": 5.743, "c": 5.123, "beta": 91.04}, "sites": [[{"Sc": 0.5, "In": 0.5}, "2e", 0, 0.1824, 0.25], ["Nb", "2f", 0.5, 0.6814, 0.25], ["O", "4g", 0.2383, 0.1165, 0.5957], ["O", "4g", 0.2832, 0.3957, 0.0616]], "relaxed_in": "r²SCAN", "starting_structure": "one between the relaxed ScNbO4 and InNbO4, both begun in the structure of ScNbO4, which is a calculated one from the Materials Project"}, "ground_state": {"method": "r²SCAN", "program": "dft", "energy_above_hull_meV_per_atom": 2}, "notes_on_the_results": {"notes": ["The bowing is of the gap from near k = (0.31, 0, −0.26) to zone-boundary point k = (0, 0.5, 0), which is 5.56 eV in ScNbO4 and 4.88 in InNbO4.", "The structure is the supercell's average, in ScNbO4's symmetry, and the atoms lie up to 0.05 Å from its sites. A learned potential took the relaxation's first steps, and DFT finished it.", "The formation energy is relative to tetragonal In, hcp Sc (ferromagnetic in r²SCAN, unlike the real metal; the moments lower it by about 40 meV per atom), bcc Nb and O₂ molecules."]}, "run_times": {"this_property": ["r²SCAN single point, 7 runs (12 atoms): from 6 s (80 k-points) to 13 s (256 k-points) on 4 vCPUs, summing to 67 s.", "r²SCAN relaxation, 4 runs (12 atoms): from 8 s (48 k-points, 2 steps) to 13 s (72 k-points, 7 steps) on 4 vCPUs, summing to 43 s.", "r²SCAN relaxation (120 atoms, 2×2×2 k-mesh, 5 steps): 79 s on 16 vCPUs (AMD EPYC).", "r²SCAN single point with band energies, 7 runs (12 atoms): from 5 s (10 k-points, bands at 13 k-points) to 14 s (72 k-points, bands at 31 k-points) on 4 vCPUs, summing to 64 s.", "r²SCAN single point with band energies, 2 runs: 8 s (12 atoms, 72 k-points, bands at 149 k-points) and 70 s (120 atoms, 1 k-point, bands at 14 k-points) on 16 vCPUs (AMD EPYC).", "The learned potential PET-MAD, first guess at the structure, which DFT may not use (12 atoms): 18 s on 4 vCPUs (AMD EPYC).", "The learned potential PET-MAD, relaxations of the shaken end members, with the choice of their supercell (120 atoms): 76 s on 4 vCPUs (AMD EPYC).", "HSE06 single point with band energies, 4 runs (12 atoms, bands at 13 k-points): from 16 s (36 k-points) to 30 s (10 k-points) on 16 vCPUs (AMD EPYC), summing to 98 s.", "icet and the learned potential PET-MAD, search for a special quasirandom structure, and its relaxation to start DFT from (120 atoms): 89 s on 4 vCPUs (AMD EPYC).", "r²SCAN+SOC single point with band energies, 2 runs (12 atoms, 10 k-points, bands at 13 k-points): 10 to 11 s each on 4 vCPUs (AMD EPYC).", "HSE06 single point with unfolded bands (120 atoms, 1 k-point, bands at 13 k-points): 65 min on 16 vCPUs (AMD EPYC).", "Together these used 19 vCPU-hours.", "Its runs, timed or not, include those on its pure end members."]}}